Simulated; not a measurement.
{"formula": "EuMgGa3", "space_group": "I-4m2", "property": "Mössbauer parameters", "of": {"nucleus": "151Eu"}, "method": {"name": "r²SCAN", "program": "dft", "known_error": "In our tests its isomer shifts missed 26 measured ones by 1.3 mm/s on average, of a range of 14."}, "notes": ["The parameters are for atoms at rest. Velocities are for the γ ray of 21.54 keV. The coupling is eQVzz, for the ground level's tabulated quadrupole moment Q of +903 mb (Stone, IAEA, INDC(NDS)-0833, 2021).", "The isomer shift is against EuF₃, from the density at the nucleus by a straight line that is fitted to the measured shifts of 26 sites. It spreads the shifts of Eu(II) about half as widely again as they are measured. For Eu(III) it has held only in oxides and a fluoride. Beside Cl and Br, r²SCAN left that ion partly divalent, and its shift 4 mm/s too low. We haven't compared this nucleus's calculated couplings with measured ones.", "Spin–orbit coupling is left out, which can move the gradients at and beside Eu. In our tests it moved some heavy elements' by next to nothing, and Bi's in Bi₂Se₃ by over half.", "The gradients are those of the magnetic state, whose order, uneven filling of the orbitals or slight distortion can give a site a gradient or an asymmetry that the structure's symmetry forbids.", "In a metal, Eu that is really trivalent or of intermediate valence can come out too nearly divalent, with a shift that is several mm/s too low.", "The remaining notes are on the crystal's structure and ground state.", "r²SCAN puts Eu's filled 4f levels too high, which narrows the gap of a compound of divalent Eu or closes it, and its volume can be 5% too small.", "r²SCAN can choose the wrong magnetic order in a metal."], "caution": "The crystal's structure or ground state is in some doubt; see the notes after the results.", "values": {"sites": {"Eu": {"isomer_shift_mm_per_s": -9.8, "quadrupole_coupling_mm_per_s": 8.49, "Vzz_1e21_V_per_m2": 6.76, "asymmetry": 0, "Vzz_axis": "along c"}}}, "structure": {"cell": {"a": 4.306, "c": 11.328}, "sites": [["Eu", "2a", 0, 0, 0], ["Mg", "2c", 0, 0.5, 0.25], ["Ga", "2d", 0, 0.5, 0.75], ["Ga", "4e", 0, 0, 0.3905]], "relaxed_in": "r²SCAN", "starting_structure": "a calculated one from the Materials Project"}, "ground_state": {"method": "r²SCAN", "program": "dft", "energy_above_hull_meV_per_atom": 0, "magnetic_order": "ferromagnetic", "kind_of_order_is_decided_in_this_method": false}, "notes_on_the_results": {"notes": ["No hyperfine field is given, since in our tests at Eu and Gd its contact part was 3 to 8 times the whole measured field.", "The remaining notes are on the crystal's structure and ground state.", "The magnetic order is undecided, since the lowest states are too close to rank with confidence."]}, "run_times": {"this_property": ["r²SCAN single point with electric field gradients, 2 runs (5 atoms, spin-polarised): 56 s (1,944 k-points) and 63 s (4,000 k-points) on 16 vCPUs (Intel Xeon)."]}}